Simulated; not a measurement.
{"formula": "LiRhGa2", "space_group": "Fm-3m", "property": "optical response and colour of a metal", "method": {"name": "r²SCAN", "program": "dft", "known_error": "In our tests on 21 metals, its reflectance near 633 nm missed the measured one by 4 percentage points in the median, but by 19 to 28 in copper, TiN and AuAl₂, and in an earlier test by 38 in VN."}, "notes": ["The spectrum is that of independent particles, without local fields or spin–orbit coupling. The free electrons' damping isn't calculated, but taken as 0.1 eV. The transitions between bands are smeared by 0.1 eV, and their lifetimes, which would smooth peaks and dips, are left out.", "A reflectance is a flat surface's at normal incidence, and the colour is that of its mirror reflection in daylight. They and ε are means over polarisations. The film is free-standing and has that mean ε, and the sunlight is AM1.5G. The sphere is far smaller than the wavelength, and a value for a range is a mean over photon energy. The dip is the lowest clear local minimum from 390 to 750 nm, and its place is only rough.", "The lowest plasmon is taken as the first energy at which ε₁ rises through zero with an ε₂ under 2, or under 5 if that zero is sharp. The strongest peak of energy loss can lie far higher. Over 8 eV ε₁ often grazes zero, so the plasmon can be many eV wide, and another zero could have counted. Its energy hasn't been tested against measurement."], "structure": {"cell": {"a": 6.007}, "sites": [["Li", "4a", 0, 0, 0], ["Rh", "4b", 0.5, 0.5, 0.5], ["Ga", "8c", 0.25, 0.25, 0.25]], "relaxed_in": "r²SCAN", "starting_structure": "a measured one from the Crystallography Open Database"}, "values": {"unscreened_plasma_energy_of_free_electrons_eV": 7.58, "lowest_plasmon_eV": 13.76, "interband_onset_eV": null, "reflectance_percent": {"450 nm": 42, "550 nm": 38, "633 nm": 50, "650 nm": 57}, "permittivity_at_633_nm": {"ε1": -3.3, "ε2": 5.5}, "dip_in_reflectance": {"wavelength_nm": 570, "reflectance_percent": 36}, "interband_ε2": {"0.5 eV": 37, "0.75 eV": 20, "1 eV": 8.8, "1.25 eV": 4.8, "1.5 eV": 3.8, "2 eV": 5.1, "3 eV": 13, "5 eV": 5.4}, "plasmonic_quality_−ε1/ε2_at_633_nm": 0.6, "colour_CIELAB": {"L*": 69, "a*": 6, "b*": -3, "C*": 7}, "sunlight_absorbed_by_an_opaque_piece_percent": 31, "daylight_through_a_10_nm_film_percent": 46, "absorption_of_a_small_sphere_in_water_um2_per_um3": {"400 to 700 nm": 24, "700 to 1350 nm": 4.0}, "mean_interband_ε2_from_800_to_2500_nm": 13}, "ground_state": {"method": "r²SCAN", "program": "dft", "energy_above_hull_meV_per_atom": 0, "magnetic_order": "none"}, "notes_on_the_results": {"notes": ["The mean ε₁ first rises through zero at 2.12 eV, but with an ε₂ of 7.0 that is too damped to count as a plasmon. The lowest zero that is sharp, or has little loss, is the plasmon at 13.76 eV.", "Up to 8 eV, the mean ε₂ of the transitions between bands has local peaks of 14 at 3.1 eV, 8.0 at 4.5 eV and 13 at 6.7 eV. It is already over 1 at 0.3 eV, the lowest energy that is looked at, so no onset is given. A clear window, in which it stays under 1 just above the plasmon, is looked for only where the plasmon lies under 5 eV.", "Between 0.5 and 5 eV, a small sphere of it in water absorbs with its most prominent peak at 3.74 eV, where its cross-section for each volume is 63 μm² per μm³ and ε is −2.3 + 6.1i. The sphere's plasmon needs ε₁ near −3.5 and a small ε₂."]}, "run_times": {"this_property": ["r²SCAN single point with independent-particle optics (4 atoms, 10×10×10 k-mesh, 23 empty bands): 33 s on 4 vCPUs (AMD EPYC)."]}}